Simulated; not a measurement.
{"formula": "SrCaPCl", "space_group": "P3m1", "property": "effective masses", "method": {"name": "r²SCAN+rVV10 without spin–orbit coupling or phonons, as the bare bands' conductivity masses, averaged over each edge's carriers at 300 K", "program": "The DFT code and BoltzTraP2 26.3.1", "known_error": "We have no test on bands as narrow as its holes', whose masses depend strongly on the functional, and whose real carriers often hop as small polarons, while in our tests the electrons' masses of 12 semiconductors were 8% off HSE06's."}, "notes": ["A carrier's mass is the harmonic mean over directions.", "The distance to the next band is the least at one k-point, among the states within 0.1 eV of the edge.", "Spin–orbit coupling splits a degenerate valence top, and can make the holes' density-of-states mass lighter.", "Values are capped at 50 mₑ. A heavier mass is only rough, and the interpolation's noise can make it far too light.", "The remaining notes are on the crystal's structure and ground state.", "The gap in r²SCAN+rVV10 is typically 20 to 30% too narrow, by our tests."], "structure": {"cell": {"a": 4.386, "c": 7.389}, "sites": [["Sr", "1a", 0, 0, 0], ["Ca", "1b", "1/3", "2/3", 0.3949], ["P", "1c", "2/3", "1/3", 0.229], ["Cl", "1b", "1/3", "2/3", 0.7675]], "relaxed_in": "r²SCAN+rVV10", "starting_structure": "a calculated one from the Alexandria database"}, "values": {"electron_mass_mₑ": 0.74, "electron_masses_by_direction_mₑ": {"in the ab plane": 0.63, "along c": 1.1}, "electron_density_of_states_mass_mₑ": 1.7, "effective_density_of_conduction_states_at_300_K_per_cm3": 5.5e+19, "conduction_bottom_at": "M", "distance_to_the_next_conduction_band_eV": 1.21, "hole_mass_mₑ": 5.0, "hole_masses_by_direction_mₑ": {"in the ab plane": 3.4, "along c": "over 50"}, "hole_density_of_states_mass_mₑ": 11, "effective_density_of_valence_states_at_300_K_per_cm3": 8.9e+20, "valence_top_at": "A", "distance_to_the_next_valence_band_eV": 0.0}, "ground_state": {"method": "r²SCAN+rVV10", "program": "dft", "energy_above_hull_meV_per_atom": 49, "magnetic_order": "none"}, "notes_on_the_results": {"notes": ["Holes, whose edge lies at A: 3.41 mₑ in the ab plane and 77 along c, with a harmonic mean of 5.00. Their density-of-states mass, with all bands and valleys, is 10.8 mₑ. Two bands meet at the edge, to within 5 meV."]}, "run_times": {"this_property": ["r²SCAN+rVV10 single point with band energies, 6 runs (4 atoms, 81 k-points): from 3 s (bands at 15 k-points) to 16 s (bands at 320 k-points) on 4 vCPUs, summing to 53 s.", "BoltzTraP2, band interpolation and Boltzmann transport (4 atoms, 3 bands, 553 irreducible k-points): 25 s on 4 vCPUs (AMD EPYC).", "Together these used 5.2 vCPU-minutes."]}}